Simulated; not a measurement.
{"formula": "LiBeN", "space_group": "P2_1/c", "property": "electronic permittivity and Born charges", "method": {"name": "HSE06 perturbation theory, with the ions held, on the structure from r²SCAN", "program": "dft", "known_error": "In our tests of HSE06 on 19 crystals without moments, the electronic permittivity was typically 2% from the measured one, and at worst 35% too low."}, "notes": ["The indices and the reflectance, at normal incidence, hold well below the gap and above the vibrations, and the polarisability is by Clausius and Mossotti's relation. A single permittivity is a mean over directions, and the single index and the reflectance follow from the mean electronic permittivity. The principal indices are listed lowest first, and the birefringence is their spread.", "Tensors have x along a and y in the plane of a and b, and a Born tensor is that of the atom at its site's listed position, with a row for each direction of the field.", "The structure's stability wasn't tested in HSE06.", "The remaining notes are on the crystal's structure and ground state.", "The gap in r²SCAN is typically 20 to 30% too narrow, by our tests."], "caution": "The crystal's structure or ground state is in some doubt; see the notes after the results.", "structure": {"cell": {"a": 4.518, "b": 4.722, "c": 5.777, "beta": 125.09}, "sites": [["Li", "4e", 0.1763, 0.042, 0.4119], ["Be", "4e", 0.4189, 0.6073, 0.6071], ["N", "4e", 0.3482, 0.6958, 0.3001]], "relaxed_in": "r²SCAN", "starting_structure": "a measured one from the Crystallography Open Database"}, "values": {"electronic_permittivity": 4.01, "refractive_index": 2.0, "principal_refractive_indices": [1.924, 2.015, 2.067], "birefringence": 0.143, "reflectance_below_the_gap": 0.112, "electronic_polarisability_Å3_per_formula_unit": 3.02, "electronic_permittivity_tensor": [[3.85, 0, -0.25], [0, 4.06, 0], [-0.25, 0, 4.13]], "born_charges_e": [{"site": "Li", "mean": 0.96, "tensor": [[0.99, 0.01, 0.05], [0.02, 0.94, -0.06], [0.05, -0.04, 0.97]]}, {"site": "Be", "mean": 1.47, "tensor": [[1.11, -0.44, -0.59], [-0.53, 1.65, -0.03], [-0.54, -0.19, 1.66]]}, {"site": "N", "mean": -2.44, "tensor": [[-2.09, -0.07, 0.54], [0.02, -2.58, 0.4], [0.5, 0.46, -2.64]]}]}, "ground_state": {"method": "r²SCAN", "program": "dft", "energy_above_hull_meV_per_atom": 0, "magnetic_order": "none"}, "notes_on_the_results": {"notes": ["The remaining notes are on the crystal's structure and ground state.", "Only estimates put some other structures of this formula higher, so one may still be lower. They rest partly on a stored DFT result in the DFT code's r²SCAN+rVV10, shifted by a fit to the scale of the DFT code's r²SCAN, and partly on structures that a learned potential relaxed, and DFT didn't."]}, "run_times": {"this_property": ["HSE06 single point (12 atoms, 24 k-points): 5 s on 16 vCPUs (AMD EPYC).", "HSE06 DFPT permittivity and Born charges with their ground state (12 atoms, 24 k-points, further k-points of its own for the field's response): 19 s on 16 vCPUs (AMD EPYC).", "Together these used 6.4 vCPU-minutes."]}}